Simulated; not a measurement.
{"formula": "CuAu5Si", "space_group": "P4/mmm", "property": "orbital make-up of the electronic states", "method": {"name": "r²SCAN, with Löwdin's projections of the states", "program": "our DFT code", "known_error": "In our tests on 61 crystals, our DFT code and VASP agreed within 0.05 eV on a centre and 1 point on a share nine times in ten, but another choice of orbitals often changes a share by 10 to 60% of itself, and typically moves a centre by 0.1 eV, or by 0.3 for an early metal's d and 0.7 for a metal's p."}, "notes": ["Our DFT code projects the states on free atoms' orbitals, made orthogonal by Löwdin's method, and our own script averages over energy, so counts and shares are approximate.", "A shell's centre is the mean energy of the middle 80% of its filled states, over all its element's atoms, and its marks are the means around their 10% and 90% points. Its count includes its share of the bonds, so a formally empty shell has one too.", "Energies are from the Fermi level, and states are counted down to −12 eV, or −17 for Si 3p. A shell may have gaps between its marks, so its centre is a mean and needn't be a level. Weight in a distant band can pull a mark far out, and the centre too.", "Densities of states are of both spins, and are converged to about 5%, except beside narrow peaks and in dips. Those at the Fermi level are averaged over about 0.1 eV, so beside a steep edge they take in its tail.", "These states are calculated without spin–orbit coupling, which would split Au 5d."], "caution": "Some of these results are doubtful; see the notes after them.", "values": {"filled_shells": {"Cu 3d": {"electrons_per_atom": 9.8, "centre_eV": -2.17, "lower_mark_eV": -3.8, "upper_mark_eV": -1.7}, "Au 5d": {"electrons_per_atom": 9.7, "centre_eV": -4.95, "lower_mark_eV": -6.8, "upper_mark_eV": -2.9}, "Si 3p": {"electrons_per_atom": 3.1, "centre_eV": -4.96, "lower_mark_eV": -8.0, "upper_mark_eV": -0.8}}, "states_at_the_fermi_level_per_eV_per_atom": 0.29, "mean_states_per_eV_per_atom_in_ranges_from_the_fermi_level": {"−1.5 to 0 eV": 0.35, "−0.3 to 0 eV": 0.31, "0 to 0.3 eV": 0.29, "0 to 1.5 eV": 0.28}, "shares_at_the_fermi_level_percent": {"Au 5d": 23, "Si 3p": 18, "Cu 3d": 4, "the rest": 55}, "states_at_the_fermi_level_per_eV_per_atom_of_its_element": {"Cu 3d": 0.081, "Au 5d": 0.096, "Si 3p": 0.37}}, "structure": {"cell": {"a": 4.145, "c": 6.859}, "sites": [["Cu", "1a", 0, 0, 0], ["Au", "1c", 0.5, 0.5, 0], ["Au", "4i", 0, 0.5, 0.2837], ["Si", "1d", 0.5, 0.5, 0.5]], "relaxed_in": "r²SCAN", "starting_structure": "a calculated one from the Open Quantum Materials Database"}, "ground_state": {"method": "r²SCAN", "program": "our DFT code", "energy_above_hull_meV_per_atom": 33, "magnetic_order": "none"}, "notes_on_the_results": {"notes": ["Within 1.5 eV of the Fermi level the density of states, per eV and atom and averaged over about 0.1 eV, is highest (0.54) at the lower end of that range. Within 1.5 eV of the Fermi level it is lowest (0.25) at the upper end of that range.", "The rest of the states lies in shells that aren't named, such as most elements' outer s, or in no orbital, as between the atoms. At the Fermi level it is so large that the named shells are a poor description. Most metals' empty p shells aren't projected on, so their neighbours' counts and shares take in part of that weight."]}, "run_times": {"this_property": ["Our DFT code, r²SCAN single point with density of states (7 atoms, 405 k-points, 2,560-point k-mesh for the density of states): 39 s on 4 vCPUs (AMD EPYC)."]}}